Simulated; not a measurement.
{"formula": "NbPd4Au2", "space_group": "P1", "property": "orbital make-up of the electronic states", "method": {"name": "r²SCAN, with Löwdin's projections of the states", "program": "our DFT code", "known_error": "In our tests on 61 crystals, our DFT code and VASP agreed within 0.05 eV on a centre and 1 point on a share nine times in ten, but another choice of orbitals often changes a share by 10 to 60% of itself, and typically moves a centre by 0.1 eV, or by 0.3 for an early metal's d and 0.7 for a metal's p."}, "notes": ["Our DFT code projects the states on free atoms' orbitals, made orthogonal by Löwdin's method, and our own script averages over energy, so counts and shares are approximate.", "A shell's centre is the mean energy of the middle 80% of its filled states, over all its element's atoms, and its marks are the means around their 10% and 90% points. Its count includes its share of the bonds, so a formally empty shell has one too.", "Energies are from the Fermi level, and states are counted down to −12 eV, or −17 for Nb 4d. A shell may have gaps between its marks, so its centre is a mean and needn't be a level. Weight in a distant band can pull a mark far out, and the centre too.", "Densities of states are of both spins, and are converged to about 5%, except beside narrow peaks and in dips. Those at the Fermi level are averaged over about 0.1 eV, so beside a steep edge they take in its tail.", "The rest of the states lies in shells that aren't named, such as most elements' outer s, or in no orbital, as between the atoms. Most metals' empty p shells aren't projected on, so their neighbours' counts and shares take in part of that weight.", "These states are calculated without spin–orbit coupling, which would split Au 5d."], "structure": {"cell": {"a": 5.613, "b": 6.328, "c": 7.453, "alpha": 114.99, "beta": 100.21, "gamma": 102.97}, "sites": [["Nb", "1a", 0, 0, 0], ["Nb", "1a", 0.3698, 0.8658, 0.5733], ["Pd", "1a", 0.0877, 0.5953, 0.7115], ["Pd", "1a", 0.1544, 0.1447, 0.4242], ["Pd", "1a", 0.5102, 0.0078, 0.9925], ["Pd", "1a", 0.589, 0.6002, 0.7126], ["Pd", "1a", 0.662, 0.1561, 0.4416], ["Pd", "1a", 0.7365, 0.7352, 0.1349], ["Pd", "1a", 0.8772, 0.8763, 0.5779], ["Pd", "1a", 0.9541, 0.4451, 0.2865], ["Au", "1a", 0.2428, 0.739, 0.1479], ["Au", "1a", 0.3006, 0.3, 0.854], ["Au", "1a", 0.4517, 0.4359, 0.2902], ["Au", "1a", 0.8007, 0.2983, 0.8616]], "relaxed_in": "r²SCAN", "starting_structure": "a calculated one from the Alexandria database"}, "values": {"filled_shells": {"Nb 4d": {"electrons_per_atom": 4.0, "centre_eV": -3.15, "lower_mark_eV": -5.9, "upper_mark_eV": -0.4}, "Pd 4d": {"electrons_per_atom": 9.3, "centre_eV": -2.93, "lower_mark_eV": -5.2, "upper_mark_eV": -1.1}, "Au 5d": {"electrons_per_atom": 9.6, "centre_eV": -4.78, "lower_mark_eV": -6.3, "upper_mark_eV": -2.2}}, "states_at_the_fermi_level_per_eV_per_atom": 0.52, "mean_states_per_eV_per_atom_in_ranges_from_the_fermi_level": {"−1.5 to 0 eV": 0.87, "−0.3 to 0 eV": 0.59, "0 to 0.3 eV": 0.5, "0 to 1.5 eV": 0.67}, "shares_at_the_fermi_level_percent": {"Pd 4d": 37, "Nb 4d": 34, "Au 5d": 6, "the rest": 23}, "states_at_the_fermi_level_per_eV_per_atom_of_its_element": {"Nb 4d": 1.23, "Pd 4d": 0.34, "Au 5d": 0.12}}, "ground_state": {"method": "r²SCAN", "program": "our DFT code", "energy_above_hull_meV_per_atom": 50, "magnetic_order": "none"}, "notes_on_the_results": {"notes": ["Within 1.5 eV of the Fermi level the density of states, per eV and atom and averaged over about 0.1 eV, is highest (1.29) at the lower end of that range. Within 1.5 eV of the Fermi level it is lowest (0.49) at +0.30 eV."]}, "run_times": {"this_property": ["Our DFT code, r²SCAN single point with density of states (14 atoms, 294 k-points, 1,560-point k-mesh for the density of states): 13 min on 16 vCPUs (Intel Xeon)."]}}